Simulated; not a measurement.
{"formula": "Co3Zn2Ga2", "space_group": "R-3m", "property": "Bader charges", "method": {"name": "r²SCAN, with Bader's analysis of the density", "program": "our DFT code", "known_error": "In our tests on over 100 crystals, our DFT code's and VASP's mean charges of an element differed by 0.01 e in the median, and by about 0.3 e at most, in perchlorates, where our DFT code's match a calculation with all the electrons."}, "notes": ["Sites are numbered by element in the order of the structure's list, and are given only where an element's atoms differ by 0.05 e or more.", "A Bader charge is not an oxidation state: in a salt it's usually smaller, and in an alloy it also counts how the atoms share the space.", "Our own script averages the atoms' charges, and gives any maximum of the density on a bond between two like atoms of a non-metal or metalloid to those atoms.", "Electrons between the atoms, as in an electride, count as an atom's unless the density has a maximum there.", "The remaining notes are on the crystal's structure and ground state.", "r²SCAN puts the magnetic metals Cr, Fe and Co too low in energy beside many of their compounds, so one that has been made can seem unstable, most of all where that element is among its competing phases.", "r²SCAN can give a metal moments that are too large, or that the real one lacks, and can choose the wrong order."], "caution": "The crystal's structure or ground state is in some doubt; see the notes after the results.", "structure": {"cell": {"a": 4.006, "c": 19.464}, "sites": [["Co", "3a", 0, 0, 0], ["Co", "6c", 0, 0, 0.2554], ["Zn", "6c", 0, 0, 0.13], ["Ga", "6c", 0, 0, 0.3817]], "relaxed_in": "r²SCAN", "starting_structure": "a calculated one from the Alexandria database"}, "values": {"mean_charges_e": {"Co": -0.28, "Zn": 0.18, "Ga": 0.24}, "charges_of_unlike_sites_e": {"Co1": -0.22, "Co2": -0.32}, "mean_basin_volumes_Å3": {"Co": 12.4, "Zn": 13.7, "Ga": 12.7}}, "ground_state": {"method": "r²SCAN", "program": "our DFT code", "energy_above_hull_meV_per_atom": 132, "magnetic_order": "antiferromagnetic"}, "notes_on_the_results": {"notes": ["The remaining notes are on the crystal's structure and ground state.", "In its magnetic order, a distortion shifts atoms by up to 0.01 Å, which is averaged out in the structure that is given."]}, "run_times": {"this_property": ["Our DFT code, r²SCAN single point with Bader charges (14 atoms, 648 k-points, spin-polarised): 90 s on 16 vCPUs (AMD EPYC)."]}}